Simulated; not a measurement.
{"formula": "Cd4Be3Si3O12Se", "space_group": "P-43n", "property": "effective masses", "method": {"name": "r²SCAN without spin–orbit coupling or phonons, as the bare bands' conductivity masses, averaged over each edge's carriers at 300 K", "program": "The DFT code and BoltzTraP2 26.3.1", "known_error": "We have no test on bands as narrow as its holes', whose masses depend strongly on the functional, and whose real carriers often hop as small polarons, while in our tests the electrons' masses of 12 semiconductors were 8% off HSE06's."}, "notes": ["The distance to the next band is the least at one k-point, among the states within 0.1 eV of the edge.", "The remaining notes are on the crystal's structure and ground state.", "The gap in r²SCAN is typically 20 to 30% too narrow, by our tests."], "caution": "Some of these results are doubtful; see the notes after them.", "values": {"electron_mass_mₑ": 0.42, "electron_density_of_states_mass_mₑ": 0.42, "effective_density_of_conduction_states_at_300_K_per_cm3": 6.7e+18, "conduction_bottom_at": "Γ", "distance_to_the_next_conduction_band_eV": 1.7, "hole_mass_mₑ": 8.4, "hole_density_of_states_mass_mₑ": 22, "effective_density_of_valence_states_at_300_K_per_cm3": 2.5e+21, "valence_top_at": "M", "distance_to_the_next_valence_band_eV": 0.0}, "structure": {"cell": {"a": 8.516}, "sites": [["Cd", "8e", 0.1767, 0.1767, 0.1767], ["Be", "6c", 0.25, 0.5, 0], ["Si", "6d", 0.25, 0, 0.5], ["O", "24i", 0.0679, 0.3552, 0.645], ["Se", "2a", 0, 0, 0]], "relaxed_in": "r²SCAN", "starting_structure": "a calculated one from the Materials Project"}, "ground_state": {"method": "r²SCAN", "program": "dft", "energy_above_hull_meV_per_atom": 0, "magnetic_order": "none"}, "notes_on_the_results": {"notes": ["The valence band comes within 0.02 eV of its top at Γ too.", "HSE06 puts a band edge in another valley, so the masses may differ from these."]}, "run_times": {"this_property": ["r²SCAN single point with band energies, 5 runs (46 atoms, 3×3×3 k-mesh): from 19 s (bands at 10 k-points) to 4.5 min (bands at 320 k-points) on 16 vCPUs (AMD EPYC), summing to 11 min.", "BoltzTraP2, band interpolation and Boltzmann transport (46 atoms, 18 bands, 137 irreducible k-points): 5 s on 4 vCPUs (AMD EPYC).", "Together these used 2.8 vCPU-hours."]}}